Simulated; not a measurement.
{"material": "amorphous Ge₃₄Te₅₀Se₁₆", "family": "selector and phase-change alloys", "design": {"base": "Te", "second": "Se", "second_percent": 16, "third": "Ge", "third_percent": 34, "fourth": null, "fourth_percent": 0}, "nominal_atomic_percent": {"Ge": 34.0, "Se": 16.0, "Te": 50.0}, "method": "One cell of this glass, which learned potentials quenched from the melt and DFT then relaxed. One cell's values scatter about the glass's. The melts were cooled under a load, which was chosen to bring six trial glasses near their measured densities. So fast a quench leaves more disorder than a real glass has, and the composition may really crystallise or unmix. VASP then calculated the cells in r²SCAN+rVV10 at one k-point, without spin. A cell counts as relaxed if no force is over 0.15 eV/Å. A learned potential proposes how the ions follow a strain or a field, and directions in which it slides are pinned. That can leave one cell's modulus a fifth too high. The moduli are Voigt's averages, an upper bound. Neighbours are counted within 0.4 Å of the sum of their covalent radii but not across four-membered rings, and their means are over the atoms. The mean bond length averages each kind of bond's median. The formation energy is from the elements' crystals and molecules, whose runs had their own cutoff and k-meshes, with no correction. The electrons' responses are plain r²SCAN's. The spectrum is of independent electrons on a finer mesh, with the empty bands raised by HSE06's shift. Tauc's line is fitted where α is 100,000 to 400,000 per cm. The index is at 1550 nm, from that spectrum alone. The index leaves out the defects' absorption, below the Tauc gap or under 0.25 eV in r²SCAN. A nearly gapless cell's index can be a fifth from the others'.", "check_against_measurements": {"summary": "Against measurements on chalcogenide films and glasses, this method's mean error, and its root-mean-square error in a change, were: density 3% low and 4% (32 cases, and 1 with no value); Young's modulus 14% low and 20% (32 cases); index 7% high and 11% (18 cases); dielectric constant κ 4% high and 24% (8 cases, and 2 with no value); Tauc gap 22% low and 29% (27 cases). Over amorphous materials of all sorts, they were 1% high and 2% for 50 bond lengths, and 1% high and 13% for 53 coordination numbers. Between like materials the Tauc gap did no better than predicting no change. There were too few cases to judge dielectric constant κ. No formation energy or thermal conductivity was compared.", "properties": {"density": {"bar": "met", "least_change_taken_as_resolved": "10%"}, "Young's modulus": {"bar": "missed, with an error in a change of 20%, against a bar of 13% and 44% for predicting no change", "least_change_taken_as_resolved": "22%"}, "refractive index": {"bar": "missed, with an error in a change of 11%, against a bar of 3.5% and 22% for predicting no change", "least_change_taken_as_resolved": "13%"}, "mean bond length": {"bar": "missed, with an error in a change of 2.7% among films, against a bar of 2% and 22% for predicting no change", "least_change_taken_as_resolved": "4%"}, "mean coordination number": {"bar": "missed, with an error in a change of 13% (15% among films), against a bar of 10% and 69% for predicting no change", "least_change_taken_as_resolved": "17%"}}, "failed": {"Tauc gap, between like materials": "an error in a change of 29%, against a bar of 9% and 24% for predicting no change"}}, "atoms_in_the_cell": {"Ge": 34, "Se": 16, "Te": 50}, "density_g_per_cm3": 5.259, "youngs_modulus_gpa": 22.859, "mean_coordination": 2.68, "mean_bond_length_angstrom": 2.636, "formation_energy_ev_per_atom": -0.0, "bulk_modulus_gpa": 17.456, "shear_modulus_gpa": 8.917, "failures": [], "structure_from_the_learned_potential": {"cubic_cell_side_angstrom": 14.782, "positions_angstrom": {"Ge": [[9.929, 0.656, 1.163], [8.114, 3.011, 14.323], [0.71, 1.732, 2.25], [0.453, 12.483, 12.361], [14.218, 5.251, 9.353], [2.892, 7.783, 0.459], [11.82, 12.064, 6.069], [10.619, 1.401, 5.242], [2.344, 0.697, 6.221], [11.385, 8.431, 4.646], [7.167, 0.152, 4.289], [8.427, 12.747, 7.294], [2.471, 13.782, 9.514], [11.56, 0.318, 8.162], [2.899, 9.952, 13.903], [6.075, 10.848, 9.194], [6.817, 9.526, 0.633], [9.837, 0.064, 11.744], [11.4, 7.239, 9.879], [3.858, 0.595, 2.971], [8.071, 8.813, 6.869], [9.212, 8.105, 3.429], [3.844, 13.242, 6.114], [1.813, 8.367, 10.386], [6.396, 11.211, 12.565], [14.686, 5.277, 1.674], [3.2, 3.653, 9.679], [9.17, 8.668, 12.923], [5.315, 6.541, 8.33], [10.926, 13.071, 0.787], [10.682, 10.719, 1.69], [1.104, 5.177, 12.916], [13.868, 12.319, 8.87], [5.561, 5.284, 12.401]], "Se": [[8.695, 10.412, 3.054], [9.403, 0.928, 7.456], [5.574, 13.684, 3.012], [0.266, 14.369, 8.841], [1.654, 14.53, 3.291], [11.514, 12.862, 9.055], [6.723, 10.764, 6.659], [3.992, 2.056, 4.863], [7.595, 12.704, 9.637], [14.12, 4.361, 14.341], [8.54, 11.04, 13.886], [0.441, 7.354, 12.21], [14.499, 10.91, 10.685], [12.694, 0.175, 6.059], [14.038, 11.216, 6.803], [3.322, 9.924, 11.592]], "Te": [[5.945, 4.07, 7.67], [6.872, 2.704, 3.678], [1.65, 4.015, 3.11], [12.297, 2.085, 9.901], [3.364, 11.677, 8.243], [9.54, 13.993, 3.908], [5.047, 2.679, 11.694], [3.905, 11.346, 4.187], [3.36, 5.337, 14.31], [9.268, 5.857, 12.539], [4.802, 11.504, 0.077], [11.257, 8.639, 0.143], [1.491, 1.318, 14.586], [10.636, 9.421, 6.967], [13.295, 13.487, 1.87], [12.317, 5.125, 2.781], [4.694, 7.945, 2.375], [2.726, 13.734, 12.073], [12.611, 10.504, 3.561], [7.486, 7.785, 9.238], [10.537, 2.002, 13.531], [4.092, 1.657, 0.584], [7.453, 7.107, 5.006], [0.154, 2.531, 6.546], [13.482, 14.392, 12.605], [8.815, 6.982, 1.099], [12.938, 6.383, 5.229], [12.882, 1.448, 2.417], [12.165, 3.978, 7.845], [1.614, 9.903, 4.192], [9.847, 5.617, 8.451], [13.548, 7.751, 8.476], [1.595, 7.493, 5.779], [3.841, 6.347, 10.497], [6.266, 5.702, 1.831], [3.706, 1.059, 8.598], [11.293, 12.671, 12.938], [7.345, 0.455, 0.355], [6.404, 8.395, 12.885], [6.364, 14.431, 6.722], [4.213, 8.147, 6.61], [1.116, 3.132, 11.334], [9.128, 3.298, 2.136], [0.507, 7.794, 1.557], [7.307, 14.328, 12.517], [7.179, 3.669, 10.119], [1.448, 4.78, 7.502], [11.962, 5.962, 12.087], [0.575, 11.018, 14.5], [10.215, 9.476, 10.562]]}}, "structure_relaxed_by_dft": {"cubic_cell_side_angstrom": 14.726, "positions_angstrom": {"Ge": [[9.762, 0.719, 1.101], [7.918, 3.052, 14.314], [0.508, 1.705, 2.253], [0.385, 12.438, 12.213], [14.371, 5.358, 9.264], [2.78, 7.713, 0.403], [11.852, 11.987, 5.775], [10.43, 1.574, 5.338], [2.097, 0.679, 6.218], [11.409, 8.309, 4.67], [6.937, 0.151, 4.259], [8.595, 12.924, 7.271], [2.456, 13.759, 9.455], [11.53, 0.342, 8.203], [2.811, 9.873, 13.79], [6.16, 10.843, 9.258], [6.751, 9.446, 0.659], [9.75, 0.09, 11.627], [11.426, 7.296, 9.833], [3.634, 0.593, 2.96], [8.108, 8.721, 6.878], [9.24, 8.113, 3.433], [3.837, 13.062, 6.0], [1.949, 8.079, 10.306], [6.361, 11.045, 12.389], [14.538, 5.241, 1.684], [3.292, 3.693, 9.663], [9.236, 8.639, 12.884], [5.191, 6.407, 8.212], [10.728, 13.04, 0.79], [10.75, 10.693, 1.709], [1.129, 5.043, 12.896], [13.821, 12.303, 8.735], [5.562, 5.058, 12.662]], "Se": [[8.804, 10.451, 3.122], [9.3, 0.895, 7.605], [5.325, 13.618, 2.973], [0.225, 14.376, 8.86], [1.447, 14.456, 3.358], [11.48, 12.804, 9.015], [6.873, 10.724, 6.724], [3.846, 2.03, 4.852], [7.807, 12.632, 9.648], [14.021, 4.301, 14.286], [8.538, 10.95, 13.695], [0.54, 7.27, 12.238], [14.46, 10.854, 10.516], [12.579, 0.421, 6.064], [14.077, 11.293, 6.614], [3.243, 9.851, 11.485]], "Te": [[6.122, 3.883, 7.841], [6.624, 2.709, 3.717], [1.563, 3.956, 3.107], [12.271, 2.096, 9.986], [3.324, 11.625, 8.263], [9.383, 14.121, 3.862], [4.962, 2.56, 11.68], [4.501, 10.746, 4.654], [3.28, 5.199, 14.435], [9.47, 5.864, 12.578], [4.757, 11.433, 14.675], [11.322, 8.654, 0.095], [1.196, 0.991, 14.55], [10.653, 9.455, 6.927], [13.089, 13.53, 1.832], [12.199, 5.033, 2.832], [4.639, 7.946, 2.265], [2.696, 13.652, 12.017], [12.711, 10.334, 3.554], [7.346, 7.723, 9.172], [10.339, 2.14, 13.364], [3.775, 1.621, 0.521], [7.542, 7.016, 5.015], [0.223, 2.769, 6.588], [13.34, 14.356, 12.506], [8.816, 6.976, 1.122], [12.902, 6.232, 5.28], [12.64, 1.523, 2.532], [12.186, 3.992, 7.925], [2.076, 10.06, 3.549], [9.857, 5.592, 8.542], [13.532, 7.789, 8.351], [1.761, 7.631, 5.281], [4.048, 6.259, 10.636], [6.271, 5.69, 1.772], [3.661, 1.083, 8.497], [11.153, 12.645, 12.878], [7.177, 0.49, 0.29], [6.444, 8.28, 12.896], [6.265, 14.296, 6.707], [4.208, 8.358, 6.51], [1.175, 3.075, 11.247], [8.914, 3.298, 2.211], [0.395, 7.761, 1.532], [7.232, 14.199, 12.42], [7.259, 3.518, 10.314], [1.685, 5.035, 7.347], [12.13, 6.127, 12.073], [0.51, 11.007, 14.381], [10.213, 9.497, 10.561]]}}, "run_times": ["melt and quench on a learned NEP in LAMMPS, and an anneal on PET-MAD-S 1.6, 6 runs (100 atoms): 1,113 to 1,324 s each on 4 vCPUs (AMD EPYC).", "r²SCAN+rVV10 relaxation in VASP, 6 runs (100 atoms): 529 to 1,721 s each on 16 vCPUs (AMD EPYC, Intel Xeon).", "r²SCAN response to a field in VASP, 3 runs (100 atoms): 1,596 to 4,402 s each on 16 vCPUs (AMD EPYC, Intel Xeon).", "r²SCAN+rVV10 force constants in VASP, 3 runs (100 atoms): 779 to 1,452 s each on 16 vCPUs (AMD EPYC, Intel Xeon).", "r²SCAN+rVV10 elastic constants in VASP, 6 runs (100 atoms): 804 to 1,622 s each on 16 vCPUs (AMD EPYC, Intel Xeon).", "HSE06 levels in VASP, 4 runs (100 atoms): 195 to 987 s each on 16 vCPUs (AMD EPYC).", "r²SCAN optical spectrum in VASP, 4 runs (100 atoms): 724 to 849 s each on 16 vCPUs (AMD EPYC).", "r²SCAN response to a field in VASP, with no result: 91 s on 16 vCPUs (Intel Xeon)."]}